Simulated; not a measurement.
{"material": "amorphous SiO₂/largely crystalline HfO₂ with an oxide layer of 75% Al and 25% Sr", "family": "dipole layers between amorphous silica and largely crystalline hafnia", "design": {"dopant": "Al", "codopant": "Sr", "share": 25}, "added_cations_1e14_per_cm2": {"Al": 5.44, "Sr": 1.81}, "method": "Learned potentials made this structure. NEP89 quenched the two films, and PET-MAD relaxed them, and then, with every mass set to 25 u, melted the middle of the stack at 5000 K, held it at 3200 K for 4.5 ps, cooled it to 1400 K in 9 ps and then to 100 K, and relaxed it. r²SCAN at 500 eV (PAW, Γ point, dipole correction) then relaxed it for up to 12 steps, towards 0.12 eV/Å. Atoms tagged 0 stayed where the potentials put them, and those tagged 2 moved as one body. The undoped stacks' and crystalline oxides' values were calculated beforehand in the DFT code, with the same PAW files. A threshold shift is the vacuum step of a blank, which is the same stack with a layer of HfO₂, less this stack's.", "check_against_measurements": "This method missed its check: for six elements, differences between mean shifts were 0.32 V off, where 0.25 was allowed and predicting no change gives 0.44. That supports a large change's direction, and not its size. The other quantities are unchecked. Measured with Al alone, in other stacks: +40 mV for each 10¹⁴/cm² (Suarez-Segovia et al., IEEE Electron Device Letters), and +0.12 V for 0.56 nm of its oxide (Zheng et al., IEEE Transactions on Electron Devices, 2022). Measured with Sr alone, in other stacks: the most negative of five caps of unknown dose (Kirsch et al., Applied Physics Letters, 2008), whose shifts were 0.25 to 0.6 V in size (Sivasubramani et al., VLSI Symposium 2007).", "limits": "There is no silicon channel, gate metal or fixed charge, and the layer was put at the interface by hand. The potentials have no explicit long-range electrostatics. PET-MAD's energies favour large dipoles more than r²SCAN's do, so it probably exaggerates differences between layers. The slab's free faces can set its gap. The melt's height is fixed by an assumed volume for each oxide, which the added thickness mostly repeats.", "note": "This is one small glass. Its step scatters from glass to glass by 0.6 to 1.2 V, depending on the layer, so only the mean of many is a prediction. A state's shares are as the DFT code divides it among the atoms, and another division would give other shares.", "zero_of_the_shifts": "The blank only adds HfO₂ to HfO₂, which should shift nothing, yet its vacuum step lies 0.26 ± 0.05 V from that of the stack with no layer, for an unknown cause. So the zero of these shifts is unsure by about that much, and those from the blank were mostly more negative than the measured ones. This layer's mean shift is negative from the blank and positive from the stack with no layer, so the calculation doesn't show which way it moves a threshold.", "threshold_shift_of_all_cells_V": {"mean": -0.218, "standard_error": 0.081, "cells": 128, "mean_from_the_stack_with_no_layer": 0.046}, "r2SCAN": {"vacuum_step_hafnia_less_silica_eV": -1.51, "slab_gap_eV": 3.74, "highest_filled_state_shares": {"O": 0.94, "Si": 0.02, "Hf": 0.01, "Al": 0.02, "Sr": 0.01}, "lowest_empty_state_shares": {"O": 0.45, "Si": 0.0, "Hf": 0.54, "Al": 0.0, "Sr": 0.0}, "threshold_shift_V": 0.365, "largest_force_left_eV_per_angstrom": 0.106, "dopants": {"Al": {"effective_coordination_number": 4.1, "oxygen_bond_angstrom": 1.784, "share_of_its_oxygens_on_Si": 0.26, "share_of_its_oxygens_on_Hf": 0.63}, "Sr": {"effective_coordination_number": 5.32, "oxygen_bond_angstrom": 2.566, "share_of_its_oxygens_on_Si": 0.62, "share_of_its_oxygens_on_Hf": 0.23}}, "Si_O_Si_bridges": 46, "oxygens_on_one_Si": 5, "O_O_bonds": 0}, "structure_from_the_learned_potentials": {"cell_angstrom": [10.5, 10.5, 29.0], "elements": "O O O O O O O O O Si O O Si Si O Si Si Si O O O O O O O Si O O O O O Si O O O O O O O O O O Si Si Si O Si O O O Si O O O Si Si O O Si Si Si O Si O Si Si O O Si O Si Si O Hf O O Hf Hf Hf O O Hf Hf O O O O Hf O O O O Hf Hf Hf Hf Hf O O O O Hf Hf O O O Hf O Hf O O O Hf Hf O O Hf O O Hf O Hf O O O Hf Hf O O O O O O Hf O O O O O O O O O O O O Al Al Sr O O Sr O O O Al Al O Al O Al O O", "tags": "0110111011010100010100100010011100100001110011011111110100010000010011112111221212211112112211111122211222221222112122222212122111112212221211111111111111111111111", "positions_angstrom": [[2.528, 2.356, 7.937], [2.846, 8.219, 11.187], [9.199, 0.647, 10.352], [9.384, 2.866, 5.664], [2.265, 2.649, 12.235], [0.66, 4.491, 11.869], [9.839, 10.381, 14.51], [5.701, 1.542, 8.322], [4.294, 2.078, 10.508], [1.672, 7.996, 10.061], [9.777, 0.232, 5.934], [0.86, 6.789, 10.768], [1.121, 2.605, 8.711], [9.352, 1.198, 13.801], [4.651, 5.591, 5.394], [5.046, 5.304, 8.548], [5.757, 1.38, 6.709], [9.822, 9.738, 9.959], [10.267, 6.33, 7.749], [0.16, 1.87, 13.07], [6.161, 8.542, 8.052], [0.676, 4.146, 8.554], [5.002, 8.605, 12.548], [8.3, 8.687, 6.382], [2.06, 7.514, 8.535], [2.782, 2.344, 6.318], [3.452, 0.206, 12.019], [6.246, 7.569, 5.609], [6.214, 5.723, 7.516], [9.287, 8.661, 11.051], [0.93, 9.431, 9.988], [10.277, 5.662, 11.219], [2.756, 3.814, 5.63], [6.211, 10.37, 6.235], [6.94, 2.103, 10.564], [10.495, 1.789, 7.869], [9.468, 9.701, 8.388], [2.093, 6.323, 6.225], [4.251, 1.66, 6.096], [4.776, 9.352, 10.008], [0.99, 2.207, 10.247], [6.633, 7.69, 10.733], [6.706, 8.83, 6.555], [8.045, 3.649, 6.25], [4.035, 9.338, 11.448], [9.286, 3.021, 11.414], [3.29, 5.213, 6.213], [6.033, 6.241, 13.055], [8.687, 2.3, 14.841], [4.754, 6.677, 9.371], [3.629, 1.861, 11.98], [5.566, 4.043, 9.404], [7.716, 8.264, 13.063], [9.228, 6.31, 12.284], [1.117, 7.121, 7.264], [8.367, 1.711, 11.217], [1.428, 1.684, 5.669], [7.371, 4.934, 5.422], [9.78, 4.975, 8.516], [0.63, 2.805, 11.775], [6.162, 5.963, 5.911], [6.855, 2.518, 6.274], [9.676, 9.382, 6.817], [8.59, 4.231, 7.69], [10.389, 1.69, 6.238], [5.631, 8.054, 9.493], [3.717, 4.89, 7.743], [0.492, 8.458, 6.572], [6.363, 7.67, 12.363], [9.291, 5.331, 9.984], [5.622, 2.431, 9.683], [9.233, 7.965, 12.53], [3.524, 9.121, 23.606], [1.27, 4.51, 15.85], [10.219, 2.845, 19.455], [4.212, 9.4, 17.123], [1.775, 2.72, 23.176], [1.776, 7.969, 23.173], [9.237, 6.339, 16.27], [7.027, 6.68, 23.542], [3.272, 2.326, 15.734], [3.524, 5.305, 22.075], [5.275, 7.968, 23.174], [9.871, 8.301, 16.349], [5.398, 4.288, 15.052], [5.228, 1.451, 18.127], [7.101, 5.583, 19.967], [0.029, 0.056, 22.075], [1.146, 8.12, 18.782], [3.622, 6.873, 17.885], [0.023, 3.871, 23.599], [5.274, 9.436, 21.786], [1.565, 2.061, 19.658], [5.662, 2.422, 19.788], [5.046, 6.116, 19.159], [0.068, 9.454, 17.918], [3.806, 3.013, 17.643], [2.305, 4.293, 17.732], [0.026, 6.681, 23.542], [3.526, 1.431, 23.548], [1.776, 4.184, 21.784], [8.0, 7.626, 19.674], [5.027, 9.943, 18.756], [8.778, 9.439, 21.782], [1.777, 1.458, 21.594], [8.778, 6.71, 21.588], [8.775, 2.718, 23.169], [0.026, 9.123, 23.6], [8.78, 1.133, 19.404], [7.022, 3.869, 23.595], [5.272, 1.456, 21.588], [7.026, 1.429, 23.539], [8.907, 4.481, 19.127], [1.725, 6.225, 18.854], [5.275, 6.707, 21.59], [0.691, 6.005, 17.115], [5.274, 2.719, 23.169], [8.775, 4.188, 21.781], [8.781, 1.46, 21.586], [0.025, 5.304, 22.074], [1.778, 6.706, 21.59], [7.026, 0.053, 22.073], [2.279, 1.504, 17.929], [3.525, 3.872, 23.601], [4.541, 7.092, 15.251], [7.024, 5.305, 22.074], [3.525, 0.054, 22.079], [0.082, 5.407, 19.917], [7.61, 2.895, 19.495], [3.541, 2.763, 19.735], [3.402, 5.556, 20.024], [0.597, 2.602, 16.026], [1.778, 9.433, 21.782], [8.777, 7.971, 23.17], [9.176, 1.09, 17.49], [3.525, 6.68, 23.546], [0.026, 1.43, 23.545], [5.273, 4.186, 21.779], [3.637, 10.404, 19.987], [7.026, 9.121, 23.599], [7.47, 6.138, 15.433], [2.695, 4.657, 14.508], [9.009, 4.079, 17.186], [6.835, 0.424, 19.918], [8.804, 9.306, 18.972], [6.101, 8.036, 19.152], [4.018, 3.42, 14.443], [9.358, 2.484, 16.432], [8.022, 4.345, 13.564], [5.29, 4.213, 18.46], [2.062, 8.147, 15.311], [2.773, 6.872, 13.431], [0.011, 8.146, 13.488], [8.142, 1.045, 12.688], [0.23, 0.349, 19.797], [0.448, 9.043, 15.025], [5.797, 5.989, 14.873], [4.584, 2.412, 13.146], [3.529, 7.97, 16.36], [10.142, 5.176, 14.9], [1.824, 1.347, 16.244], [1.113, 10.275, 16.34], [8.694, 6.496, 18.271]]}, "structure_after_r2SCAN": {"cell_angstrom": [10.5, 10.5, 29.0], "elements": "O O O O O O O O O Si O O Si Si O Si Si Si O O O O O O O Si O O O O O Si O O O O O O O O O O Si Si Si O Si O O O Si O O O Si Si O O Si Si Si O Si O Si Si O O Si O Si Si O Hf O O Hf Hf Hf O O Hf Hf O O O O Hf O O O O Hf Hf Hf Hf Hf O O O O Hf Hf O O O Hf O Hf O O O Hf Hf O O Hf O O Hf O Hf O O O Hf Hf O O O O O O Hf O O O O O O O O O O O O Al Al Sr O O Sr O O O Al Al O Al O Al O O", "tags": "0110111011010100010100100010011100100001110011011111110100010000010011112111221212211112112211111122211222221222112122222212122111112212221211111111111111111111111", "positions_angstrom": [[2.528, 2.356, 7.937], [2.896, 8.362, 11.141], [9.261, 0.7, 10.329], [9.384, 2.866, 5.664], [2.299, 2.629, 12.267], [0.739, 4.541, 11.806], [9.774, 10.521, 14.447], [5.701, 1.542, 8.322], [4.336, 2.117, 10.499], [1.717, 8.065, 10.042], [9.777, 0.232, 5.934], [0.941, 6.871, 10.816], [1.121, 2.605, 8.711], [9.302, 1.358, 13.779], [4.651, 5.591, 5.394], [5.046, 5.304, 8.548], [5.757, 1.38, 6.709], [9.836, 9.774, 9.947], [10.267, 6.33, 7.749], [0.129, 2.058, 13.106], [6.161, 8.542, 8.052], [0.676, 4.146, 8.554], [5.022, 8.566, 12.569], [8.3, 8.687, 6.382], [2.06, 7.514, 8.535], [2.782, 2.344, 6.318], [3.661, 0.282, 12.098], [6.246, 7.569, 5.609], [6.214, 5.723, 7.516], [9.256, 8.711, 11.027], [0.94, 9.478, 9.972], [10.351, 5.724, 11.188], [2.756, 3.814, 5.63], [6.211, 10.37, 6.235], [7.006, 2.165, 10.483], [10.495, 1.789, 7.869], [9.468, 9.701, 8.388], [2.093, 6.323, 6.225], [4.251, 1.66, 6.096], [4.923, 9.385, 10.056], [1.064, 2.214, 10.253], [6.629, 7.567, 10.766], [6.706, 8.83, 6.555], [8.045, 3.649, 6.25], [4.143, 9.395, 11.471], [9.366, 3.088, 11.301], [3.29, 5.213, 6.213], [5.982, 6.16, 13.121], [8.576, 2.458, 14.774], [4.742, 6.689, 9.36], [3.72, 1.943, 11.988], [5.589, 4.064, 9.402], [7.701, 8.194, 13.069], [9.301, 6.363, 12.253], [1.117, 7.121, 7.264], [8.424, 1.792, 11.144], [1.428, 1.684, 5.669], [7.371, 4.934, 5.422], [9.78, 4.975, 8.516], [0.67, 2.86, 11.753], [6.162, 5.963, 5.911], [6.855, 2.518, 6.274], [9.676, 9.382, 6.817], [8.59, 4.231, 7.69], [10.389, 1.69, 6.238], [5.674, 8.032, 9.51], [3.717, 4.89, 7.743], [0.492, 8.458, 6.572], [6.338, 7.579, 12.399], [9.333, 5.41, 9.975], [5.655, 2.457, 9.657], [9.224, 8.01, 12.502], [3.414, 9.344, 23.516], [1.119, 4.642, 15.756], [10.15, 3.013, 19.334], [4.134, 9.571, 17.036], [1.665, 2.944, 23.085], [1.666, 8.192, 23.083], [9.072, 6.46, 16.241], [6.917, 6.903, 23.452], [3.029, 2.428, 15.516], [3.414, 5.528, 21.985], [5.165, 8.192, 23.084], [9.733, 8.42, 16.298], [4.886, 4.357, 15.432], [5.124, 1.682, 17.996], [6.974, 5.794, 19.899], [-0.081, 0.279, 21.984], [1.041, 8.234, 18.711], [3.511, 7.05, 17.792], [-0.087, 4.094, 23.509], [5.164, 9.659, 21.696], [1.541, 2.237, 19.518], [5.492, 2.664, 19.674], [4.933, 6.321, 19.073], [-0.053, 9.57, 17.904], [3.823, 3.262, 17.331], [2.28, 4.49, 17.54], [-0.084, 6.905, 23.452], [3.416, 1.654, 23.458], [1.666, 4.408, 21.694], [7.856, 7.819, 19.602], [4.929, 10.174, 18.656], [8.668, 9.663, 21.692], [1.667, 1.681, 21.504], [8.668, 6.934, 21.497], [8.665, 2.942, 23.078], [-0.084, 9.346, 23.509], [8.651, 1.313, 19.318], [6.912, 4.092, 23.505], [5.162, 1.68, 21.498], [6.916, 1.653, 23.448], [8.8, 4.641, 19.088], [1.628, 6.348, 18.736], [5.165, 6.931, 21.5], [0.527, 6.114, 17.036], [5.164, 2.942, 23.079], [8.665, 4.411, 21.69], [8.671, 1.683, 21.496], [-0.085, 5.528, 21.983], [1.668, 6.93, 21.5], [6.916, 0.276, 21.983], [2.275, 1.73, 17.789], [3.415, 4.095, 23.511], [4.404, 7.203, 15.173], [6.914, 5.528, 21.983], [3.415, 0.277, 21.989], [-0.006, 5.578, 19.84], [7.488, 3.088, 19.445], [3.442, 3.021, 19.598], [3.294, 5.764, 19.939], [0.423, 2.763, 16.041], [1.668, 9.656, 21.692], [8.667, 8.195, 23.08], [8.919, 1.293, 17.409], [3.415, 6.903, 23.455], [-0.084, 1.653, 23.455], [5.163, 4.409, 21.689], [3.529, 10.667, 19.879], [6.916, 9.344, 23.508], [7.262, 6.105, 15.494], [2.463, 4.819, 14.319], [8.847, 4.262, 17.14], [6.706, 0.603, 19.825], [8.67, 9.473, 18.899], [5.968, 8.242, 19.05], [3.739, 3.554, 14.322], [9.182, 2.677, 16.392], [8.053, 4.494, 13.449], [5.211, 4.431, 18.383], [1.963, 8.346, 15.292], [2.551, 7.07, 13.386], [-0.018, 8.269, 13.462], [8.147, 1.183, 12.622], [0.126, 0.51, 19.669], [0.331, 9.181, 15.024], [5.586, 5.977, 14.969], [4.636, 2.685, 13.094], [3.442, 8.139, 16.294], [9.966, 5.314, 14.836], [1.659, 1.501, 16.187], [0.947, 10.439, 16.357], [8.594, 6.673, 18.239]]}, "run_times": ["melt and quench of 2 cells with the learned potential PET-MAD, 64 runs (163 atoms): 3,071 to 5,896 s each on 4 vCPUs (AMD EPYC, Intel Xeon).", "r²SCAN relaxation, 128 runs (163 atoms): 116 to 960 s each on 16 vCPUs (AMD EPYC, Intel Xeon).", "HSE06 single point, 4 runs (163 atoms): 497 to 855 s each on 16 vCPUs (AMD EPYC, Intel Xeon)."]}